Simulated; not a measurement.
{"formula": "LiNbTeO6", "space_group": "R3", "property": "effective masses", "method": {"name": "r²SCAN without spin–orbit coupling or phonons, as the bare bands' conductivity masses, averaged over each edge's carriers at 300 K", "program": "The DFT code and BoltzTraP2 26.3.1", "known_error": "We have no test on bands as narrow as its holes', whose masses depend strongly on the functional, and whose real carriers often hop as small polarons, while in our tests the electrons' masses of 12 semiconductors were 8% off HSE06's."}, "notes": ["A carrier's mass is the harmonic mean over directions.", "The distance to the next band is the least at one k-point, among the states within 0.1 eV of the edge.", "Coordinates of k are in the reciprocal axes of the conventional cell.", "The remaining notes are on the crystal's structure and ground state.", "The gap in r²SCAN is typically 20 to 30% too narrow, by our tests."], "values": {"electron_mass_mₑ": 0.69, "electron_masses_by_direction_mₑ": {"in the ab plane": 0.72, "along c": 0.64}, "electron_density_of_states_mass_mₑ": 1.5, "effective_density_of_conduction_states_at_300_K_per_cm3": 4.4e+19, "conduction_bottom_at": "zone-boundary point k = (0, 0.5, 1)", "distance_to_the_next_conduction_band_eV": 1.38, "hole_mass_mₑ": 4.0, "hole_masses_by_direction_mₑ": {"in the ab plane": 4.8, "along c": 3.0}, "hole_density_of_states_mass_mₑ": 9.9, "effective_density_of_valence_states_at_300_K_per_cm3": 7.8e+20, "valence_top_at": "near k = (0.09, 0.05, 0.17)", "distance_to_the_next_valence_band_eV": 0.0}, "structure": {"cell": {"a": 5.124, "c": 13.467}, "sites": [["Li", "3a", 0, 0, 0], ["Nb", "3a", 0, 0, 0.2793], ["Te", "3a", 0, 0, 0.7802], ["O", "9b", 0.0138, 0.4075, 0.5365], ["O", "9b", 0.0444, 0.705, 0.3696]], "relaxed_in": "r²SCAN", "starting_structure": "a calculated one, made by putting other elements into a structure from the Materials Project or the Crystallography Open Database and relaxing it with the learned potential PET-OMat"}, "ground_state": {"method": "r²SCAN", "program": "dft", "energy_above_hull_meV_per_atom": 0, "magnetic_order": "none"}, "run_times": {"this_property": ["r²SCAN single point with band energies, 2 runs (9 atoms, 98 k-points): 7 s (bands at 1 k-point) and 14 s (bands at 90 k-points) on 4 vCPUs (Intel Xeon).", "r²SCAN single point with band energies, 4 runs (9 atoms, 98 k-points): from 6 s (bands at 286 k-points) to 14 s (bands at 320 k-points) on 16 vCPUs, summing to 39 s.", "BoltzTraP2, band interpolation and Boltzmann transport (9 atoms, 4 bands, 601 irreducible k-points): 6 s on 4 vCPUs (AMD EPYC).", "Together these used 12 vCPU-minutes."]}}